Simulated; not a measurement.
{"formula": "La2Co2Zn2C", "space_group": "C2/m", "property": "plasma frequency and Fermi velocity", "method": {"name": "r²SCAN", "program": "The DFT code and BoltzTraP2 26.3.1", "known_error": "In our tests on 28 metals, its plasma frequencies missed the measured ones by 13% in the median and were mostly too high, most of all in the magnets Fe and FeSn, at 1.7 and 2.6 times the measured."}, "notes": ["BoltzTraP2 interpolated the bands from 613 irreducible k-points. The sums over the Fermi surface are at 300 K, without spin–orbit coupling. The plasma frequency is Drude's, unscreened. All electrons are taken to have one mean free path λ, which isn't calculated. Correlations that make electrons heavier are left out.", "These are the figures of the magnetic order that is given, and can change much with that order.", "The remaining notes are on the crystal's structure and ground state.", "r²SCAN puts the magnetic metals Cr, Fe and Co too low in energy beside many of their compounds, so one that has been made can seem unstable, most of all where that element is among its competing phases.", "r²SCAN can give a metal moments that are too large, or that the real one lacks, and can choose the wrong order."], "structure": {"cell": {"a": 11.238, "b": 4.163, "c": 7.34, "beta": 130.79}, "sites": [["La", "4i", 0.4509, 0, 0.1885], ["Co", "4i", 0.1878, 0, 0.2876], ["Zn", "4i", 0.1719, 0, 0.6085], ["C", "2a", 0, 0, 0]], "relaxed_in": "r²SCAN", "starting_structure": "a calculated one from the Alexandria database"}, "values": {"plasma_frequency_eV": 2.13, "rms_fermi_velocity_1e5_m_per_s": 2.51, "resistivity_times_mean_free_path_1e-16_ohm_m2": 29.1, "lowest_plasma_frequency_eV": 1.63, "highest_plasma_frequency_eV": 2.78, "resistivity_times_mean_free_path_along_best_axis_1e-16_ohm_m2": 18.1, "resistivity_times_mean_free_path_along_worst_axis_1e-16_ohm_m2": 46.0}, "ground_state": {"method": "r²SCAN", "program": "dft", "energy_above_hull_meV_per_atom": 77, "magnetic_order": "antiferromagnetic"}, "notes_on_the_results": {"notes": ["The plasma frequency is 2.78 eV along b, 1.79 at 15° from a and 1.63 at 15° from the normal to the ab plane, with a root mean square of 2.13. On their own k-mesh, these sums have 0.51 states per eV and atom at the Fermi level.", "The resistivity times λ is 18.1 × 10⁻¹⁶ Ω m² along b, 38.6 at 11° from a and 46.0 at 11° from the normal to the ab plane, with a harmonic mean of 29.1."]}, "run_times": {"this_property": ["r²SCAN single point with band energies, 5 runs (14 atoms, 384 k-points, spin-polarised): from 45 s (bands at 112 k-points) to 95 s (bands at 320 k-points) on 16 vCPUs (AMD EPYC), summing to 6.5 min.", "BoltzTraP2, band interpolation and Boltzmann transport, 3 runs (14 atoms, 16 bands): from 4 s (239 irreducible k-points) to 5 s (613 irreducible k-points) on 4 vCPUs (AMD EPYC), summing to 14 s.", "Together these used 1.7 vCPU-hours."]}}